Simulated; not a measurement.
{"material": "amorphous Zr₅₀Ti₄₀Ba₁₀ oxide", "nominal_atomic_percent": {"Ba": 3.45, "O": 65.52, "Ti": 13.79, "Zr": 17.24}, "how_its_cells_were_made": "The learned potential PET-MAD-S 1.6 cooled 6 melts of about 100 atoms (starting temperature 3700 to 4200 K) at 81 to 92 K/ps, with its pressure corrected to DFT's, to 45% of their starting temperature, and then to 300 K in a few ps. VASP, in r²SCAN+rVV10 without spin, then relaxed each glass's atoms and volume at 0 K. Springs kept the hot anions from pairing. So fast a quench leaves more disorder than a real glass has, and the composition may really crystallise or unmix.", "cell": "Number 1 of 6. One cell's values scatter about the glass's.", "atoms_in_the_cell": {"Ba": 3, "O": 65, "Ti": 14, "Zr": 17}, "structure": {"method": "A learned potential's quench, last relaxed in r²SCAN+rVV10 by our DFT code.", "cubic_cell_side_angstrom": 10.789, "positions_angstrom": {"Ba": [[2.21, 1.07, 6.96], [3.17, 9.15, 3.76], [8.44, 9.84, 8.16]], "O": [[1.38, 1.85, 0.99], [9.05, 0.35, 10.29], [8.38, 6.99, 8.85], [0.54, 3.18, 6.89], [5.04, 5.07, 9.92], [3.32, 7.9, 10.11], [7.73, 7.15, 2.62], [6.67, 6.69, 6.92], [4.41, 3.94, 3.62], [4.74, 2.63, 8.04], [4.71, 8.27, 5.82], [7.06, 2.47, 9.84], [9.59, 8.91, 3.76], [8.05, 0.35, 3.93], [10.74, 8.85, 6.03], [5.71, 6.11, 4.24], [0.67, 7.55, 3.1], [10.34, 2.74, 10.27], [3.68, 0.95, 2.56], [0.84, 5.27, 4.98], [9.88, 4.84, 8.66], [4.19, 2.61, 0.34], [3.28, 5.67, 1.12], [4.78, 7.69, 2.1], [7.27, 4.65, 8.54], [2.21, 7.16, 6.44], [7.4, 9.14, 5.94], [3.24, 10.46, 10.79], [6.76, 2.11, 1.65], [9.79, 2.08, 4.62], [8.33, 4.39, 0.43], [4.25, 6.22, 8.01], [5.35, 8.46, 8.44], [1.57, 4.04, 2.64], [2.41, 9.19, 7.94], [3.03, 4.54, 6.17], [2.94, 6.1, 3.54], [4.4, 0.43, 5.11], [0.96, 0.28, 9.39], [10.01, 5.1, 2.49], [1.23, 10.73, 4.43], [6.3, 7.75, 10.78], [10.74, 8.5, 9.02], [0.95, 7.62, 0.54], [2.59, 4.25, 8.62], [8.44, 6.65, 5.18], [6.16, 2.2, 4.33], [0.77, 5.09, 0.2], [0.35, 10.05, 0.95], [6.09, 5.13, 1.68], [7.69, 4.28, 3.5], [5.72, 4.12, 6.3], [8.17, 9.55, 1.42], [10.16, 0.61, 6.67], [10.43, 6.51, 6.85], [6.31, 10.64, 9.66], [6.16, 9.01, 3.8], [5.73, 10.1, 1.31], [6.96, 0.92, 6.74], [2.63, 2.52, 4.7], [9.52, 1.97, 1.86], [8.33, 3.77, 6.24], [9.29, 6.92, 0.77], [8.8, 2.29, 8.15], [1.37, 6.5, 8.73]], "Ti": [[4.18, 1.92, 4.01], [6.68, 7.6, 5.29], [10.72, 0.86, 10.7], [9.76, 2.43, 6.46], [0.95, 8.1, 7.39], [6.05, 4.28, 4.49], [4.18, 4.29, 7.58], [2.37, 4.39, 4.31], [6.6, 8.56, 2.07], [3.88, 7.93, 7.3], [8.83, 3.5, 9.55], [4.62, 6.0, 2.54], [8.25, 5.53, 1.97], [3.11, 1.32, 0.89]], "Zr": [[7.27, 0.51, 0.47], [10.18, 10.68, 4.77], [8.15, 2.27, 3.3], [8.48, 5.65, 7.1], [6.45, 10.76, 5.07], [0.02, 3.46, 1.38], [10.27, 6.56, 9.83], [5.94, 3.59, 0.36], [3.01, 5.82, 9.94], [9.96, 8.59, 1.78], [6.3, 6.61, 9.06], [1.64, 9.19, 10.16], [10.34, 7.2, 4.82], [4.99, 9.26, 10.33], [1.23, 5.07, 7.12], [6.76, 2.69, 7.59], [1.41, 6.05, 1.99]]}}, "density": {"method": "The volume that VASP's r²SCAN+rVV10 gave after the learned potential's quench.", "known_error": "It was 4% from the measured density (root mean square) in 45 oxide glasses and dense films.", "g_per_cm3": 4.86}, "thermal_conductivity": {"method": "Calculated by the harmonic theory of Allen and Feldman, in r²SCAN+rVV10 without spin, by our plane-wave PAW DFT code. That relaxed the cell's atoms again at its volume, to 0.003 eV/Å, and found its force constants by perturbation theory, at 500 eV and Γ. They were interpolated to 4×4×4 wavevectors, with the long-ranged forces of the Born charges. A mode's diffusivity sums its couplings to the others by the heat flux, and we gave that sum's delta function a Gaussian's standard deviation of 1.2 meV, which is four spacings of the lower half of the modes. The modes have Bose–Einstein statistics, and the structure is frozen at every temperature. Anharmonicity, the long free paths of sound waves, any electrons' heat and a film's interfaces are left out.", "known_error": "It usually reads low, and it failed its check on films. For about 55 bulk oxide glasses at room temperature, it gave a median 0.8 of the measured value, and 0.65 to 1.1 for eight in ten. About a quarter of those were measured as diffusivities, which we multiplied by our own heat capacities. For 19 oxide and nitride films the median was 0.8 too, but that range was 0.5 to 1.6, and it predicted the changes between one laboratory's films no better than assuming none. In–Zn and In–Ga–Zn oxides read 0.45 to 0.75, and no oxide of Hf or Zr could be checked. Other temperatures are nearly unchecked, and the cold values can be much lower still, as Si₃N₄'s was at 100 K.", "at_300_k_w_per_m_k": 0.945, "along_x_y_and_z_at_300_k_w_per_m_k": [1.01, 0.91, 0.918], "by_temperature_w_per_m_k": {"100 K": 0.442, "150 K": 0.634, "200 K": 0.774, "250 K": 0.874, "300 K": 0.945, "400 K": 1.03, "500 K": 1.08, "600 K": 1.11}}, "dielectric_response": {"method": "Perturbation theory in r²SCAN+rVV10 by our DFT code, on a shifted 2×2×2 mesh, with the ions' part from the harmonic modes at Γ. One soft mode can dominate that part in a cell.", "known_error": "These weren't themselves checked against measurements. In 356 oxide cells both constants were a median 2% above those of a method in VASP, whose static constant erred by about 25% against measured oxides. That one was 1.6 to 1.8 times too high for five of nine films with much La or Zr, and only 0.4 to 0.6 of the four highest measured constants, those of Nb₂O₅, SrTa₂O₆, LaLuO₃ and a bismuth borate.", "electronic_dielectric_constant": 4.75, "static_dielectric_constant": 23.7, "mean_born_charges_e": {"Ba": 2.96, "O": -2.54, "Ti": 4.98, "Zr": 5.1}}, "run_times": ["r²SCAN+rVV10 relaxation, perturbation theory with a field and Allen–Feldman sums in our DFT code (99 atoms): 564 s on 16 vCPUs (AMD EPYC)."]}